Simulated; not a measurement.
{"formula": "SrCaCoN2", "space_group": "C2/m", "property": "Bader charges", "method": {"name": "r²SCAN, with Bader's analysis of the density", "program": "our DFT code", "known_error": "In our tests on over 100 crystals, our DFT code's and VASP's mean charges of an element differed by 0.01 e in the median, and by about 0.3 e at most, in perchlorates, where our DFT code's match a calculation with all the electrons."}, "notes": ["Sites are numbered by element in the order of the structure's list, and are given only where an element's atoms differ by 0.05 e or more.", "A Bader charge is not an oxidation state: in a salt it's usually smaller, and in an alloy it also counts how the atoms share the space.", "Our own script averages the atoms' charges, and gives any maximum of the density on a bond between two like atoms of a non-metal or metalloid to those atoms.", "The remaining notes are on the crystal's structure and ground state.", "r²SCAN can choose the wrong magnetic order, or give one to a crystal that really has none."], "caution": "The crystal's structure or ground state is in some doubt; see the notes after the results.", "structure": {"cell": {"a": 11.539, "b": 4.99, "c": 7.439, "beta": 127}, "sites": [["Sr", "4i", 0.0669, 0, 0.2934], ["Ca", "4i", 0.3186, 0, 0.9399], ["Co", "4i", 0.3713, 0, 0.3739], ["N", "4i", 0.1915, 0, 0.1033], ["N", "4i", 0.4777, 0, 0.6769]], "relaxed_in": "r²SCAN", "starting_structure": "a calculated one, made by putting other elements into a structure from the Materials Project or the Crystallography Open Database and relaxing it with the learned potential PET-OMat"}, "values": {"mean_charges_e": {"Sr": 1.42, "Ca": 1.42, "Co": 0.48, "N": -1.66}, "charges_of_unlike_sites_e": {"N1": -1.74, "N2": -1.57}, "mean_basin_volumes_Å3": {"Sr": 19.2, "Ca": 14.0, "Co": 17.5, "N": 17.4}}, "ground_state": {"method": "r²SCAN", "program": "our DFT code", "energy_above_hull_meV_per_atom": 42, "magnetic_order": "antiferromagnetic"}, "notes_on_the_results": {"notes": ["The remaining notes are on the crystal's structure and ground state.", "Without a U, the gap in r²SCAN of a compound with moments on an open d shell can be several times too narrow."]}, "run_times": {"this_property": ["Our DFT code, r²SCAN single point with Bader charges (20 atoms, 120 k-points, spin-polarised): 36 s on 16 vCPUs (AMD EPYC)."]}}